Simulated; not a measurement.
{"material": "amorphous Ge₁₃Se₆₅Te₂₂", "family": "infrared chalcogenide glasses", "design": {"base": "Se", "second": "Ge", "second_percent": 13, "third": "Te", "third_percent": 22, "fourth": null, "fourth_percent": 0}, "nominal_atomic_percent": {"Ge": 13.0, "Se": 65.0, "Te": 22.0}, "method": "One cell of this glass, which learned potentials quenched from the melt and DFT then relaxed. One cell's values scatter about the glass's. The melts were cooled under a load, which was chosen to bring six trial glasses near their measured densities. So fast a quench leaves more disorder than a real glass has, and the composition may really crystallise or unmix. VASP then calculated the cells in r²SCAN+rVV10 at one k-point, without spin. A cell counts as relaxed if no force is over 0.15 eV/Å. A learned potential proposes how the ions follow a strain or a field, and directions in which it slides are pinned. That can leave one cell's modulus a fifth too high. The moduli are Voigt's averages, an upper bound. Neighbours are counted within 0.4 Å of the sum of their covalent radii but not across four-membered rings, and their means are over the atoms. The mean bond length averages each kind of bond's median. The formation energy is from the elements' crystals and molecules, whose runs had their own cutoff and k-meshes, with no correction. The electrons' responses are plain r²SCAN's. The spectrum is of independent electrons on a finer mesh, with the empty bands raised by HSE06's shift. Tauc's line is fitted where α is 100,000 to 400,000 per cm. The index is at 1550 nm, from that spectrum alone. The index leaves out the defects' absorption, below the Tauc gap or under 0.25 eV in r²SCAN. A nearly gapless cell's index can be a fifth from the others'.", "check_against_measurements": {"summary": "Against measurements on chalcogenide films and glasses, this method's mean error, and its root-mean-square error in a change, were: density 3% low and 4% (32 cases, and 1 with no value); Young's modulus 14% low and 20% (32 cases); index 7% high and 11% (18 cases); dielectric constant κ 4% high and 24% (8 cases, and 2 with no value); Tauc gap 22% low and 29% (27 cases). Over amorphous materials of all sorts, they were 1% high and 2% for 50 bond lengths, and 1% high and 13% for 53 coordination numbers. Between like materials the Tauc gap did no better than predicting no change. There were too few cases to judge dielectric constant κ. No formation energy or thermal conductivity was compared.", "properties": {"density": {"bar": "met", "least_change_taken_as_resolved": "10%"}, "Young's modulus": {"bar": "missed, with an error in a change of 20%, against a bar of 13% and 44% for predicting no change", "least_change_taken_as_resolved": "22%"}, "refractive index": {"bar": "missed, with an error in a change of 11%, against a bar of 3.5% and 22% for predicting no change", "least_change_taken_as_resolved": "13%"}, "mean bond length": {"bar": "missed, with an error in a change of 2.7% among films, against a bar of 2% and 22% for predicting no change", "least_change_taken_as_resolved": "4%"}, "mean coordination number": {"bar": "missed, with an error in a change of 13% (15% among films), against a bar of 10% and 69% for predicting no change", "least_change_taken_as_resolved": "17%"}}, "failed": {"Tauc gap, between like materials": "an error in a change of 29%, against a bar of 9% and 24% for predicting no change"}}, "atoms_in_the_cell": {"Ge": 13, "Se": 65, "Te": 22}, "density_g_per_cm3": 4.467, "youngs_modulus_gpa": 11.851, "mean_coordination": 2.3, "mean_bond_length_angstrom": 2.464, "formation_energy_ev_per_atom": -0.022, "refractive_index": 2.846, "tauc_gap_ev": 1.305, "bulk_modulus_gpa": 10.384, "shear_modulus_gpa": 4.524, "hse06_gap_between_levels_at_gamma_ev": 0.805, "failures": ["It gave no response to a field. The electrons didn't reach self-consistency."], "structure_from_the_learned_potential": {"cubic_cell_side_angstrom": 14.732, "positions_angstrom": {"Ge": [[8.874, 13.926, 2.685], [1.976, 6.14, 9.248], [2.408, 4.363, 1.593], [6.321, 11.941, 8.409], [3.214, 2.946, 8.469], [7.215, 8.256, 12.461], [4.514, 2.022, 11.022], [6.491, 12.393, 4.893], [9.141, 11.074, 8.896], [4.216, 7.826, 10.607], [4.598, 2.098, 14.727], [10.318, 1.877, 11.664], [9.847, 1.936, 8.172]], "Se": [[12.618, 12.504, 3.421], [8.56, 12.775, 0.629], [5.432, 13.611, 3.16], [2.304, 11.432, 6.374], [14.1, 14.393, 2.963], [0.497, 13.001, 11.553], [10.534, 14.566, 12.79], [10.333, 4.253, 7.691], [8.166, 5.016, 7.97], [1.863, 3.818, 3.85], [7.884, 12.703, 10.025], [2.235, 4.759, 7.342], [8.829, 12.268, 4.411], [2.823, 8.32, 8.752], [10.976, 12.003, 7.73], [8.852, 1.058, 6.2], [14.271, 14.554, 12.95], [9.031, 6.849, 12.953], [4.61, 5.251, 1.358], [0.994, 13.843, 4.509], [6.562, 8.024, 10.17], [8.493, 1.76, 10.091], [3.526, 10.771, 0.944], [5.795, 13.591, 6.812], [7.005, 0.619, 3.05], [11.739, 0.603, 8.385], [5.724, 3.217, 1.783], [3.973, 9.201, 12.568], [12.614, 6.887, 6.195], [1.405, 6.017, 13.408], [0.029, 2.036, 6.517], [11.868, 10.105, 13.43], [14.002, 10.718, 3.825], [14.067, 10.239, 9.318], [9.476, 3.496, 13.154], [2.192, 2.417, 10.55], [2.336, 8.783, 1.327], [10.734, 6.383, 3.537], [14.365, 7.45, 7.619], [4.381, 11.171, 9.595], [4.895, 14.429, 10.958], [13.573, 2.62, 14.51], [2.952, 7.808, 3.445], [7.995, 10.397, 13.145], [14.337, 6.092, 9.629], [5.086, 14.507, 0.095], [13.364, 3.781, 12.49], [3.433, 5.614, 11.039], [5.282, 7.65, 13.739], [12.457, 2.404, 10.75], [3.081, 1.133, 6.968], [7.535, 4.606, 5.64], [5.492, 3.062, 9.125], [14.548, 14.43, 6.487], [8.583, 6.184, 2.557], [5.212, 4.472, 5.513], [13.026, 13.269, 14.556], [0.703, 5.89, 0.989], [1.065, 7.646, 4.733], [5.55, 3.133, 12.832], [9.929, 9.418, 10.351], [10.717, 0.618, 2.865], [5.193, 10.41, 4.607], [2.262, 2.425, 0.192], [7.558, 10.202, 7.346]], "Te": [[12.129, 6.062, 14.623], [8.338, 4.933, 11.342], [11.862, 3.747, 1.403], [3.416, 13.86, 12.985], [0.751, 8.341, 12.747], [14.515, 11.29, 0.206], [2.543, 12.585, 8.575], [12.812, 8.209, 11.89], [1.881, 12.758, 1.318], [14.41, 10.68, 6.574], [4.558, 2.039, 5.037], [10.702, 7.884, 8.428], [11.499, 9.728, 6.478], [14.557, 5.368, 4.033], [12.64, 2.888, 5.269], [13.132, 12.412, 10.022], [11.254, 0.362, 5.591], [6.353, 9.524, 2.508], [12.191, 7.867, 2.045], [8.096, 14.661, 13.766], [9.791, 9.417, 0.04], [7.088, 7.396, 4.191]]}}, "structure_relaxed_by_dft": {"cubic_cell_side_angstrom": 14.893, "positions_angstrom": {"Ge": [[8.8, 14.129, 2.673], [2.157, 6.228, 9.382], [2.519, 4.539, 1.502], [6.343, 11.991, 8.401], [3.259, 2.961, 8.493], [7.315, 8.488, 12.518], [4.495, 2.014, 11.105], [6.478, 12.517, 4.857], [9.195, 11.087, 8.864], [4.274, 8.001, 10.757], [4.627, 2.187, 14.825], [10.395, 1.976, 11.799], [9.786, 1.943, 8.307]], "Se": [[12.854, 12.305, 3.825], [8.511, 12.98, 0.605], [5.387, 13.772, 3.169], [2.281, 11.359, 6.491], [14.209, 14.173, 3.191], [0.343, 12.906, 11.898], [10.591, 0.024, 13.084], [10.421, 4.219, 7.862], [8.263, 5.056, 7.991], [2.269, 3.936, 3.806], [7.97, 12.792, 9.949], [2.494, 4.925, 7.448], [8.823, 12.5, 4.438], [2.878, 8.45, 8.89], [11.07, 11.944, 7.712], [8.684, 1.163, 6.322], [14.374, 14.521, 13.294], [8.988, 6.936, 13.066], [4.703, 5.403, 1.052], [0.876, 14.341, 4.94], [6.603, 8.293, 10.252], [8.497, 1.85, 10.288], [3.476, 10.9, 0.894], [5.626, 13.572, 6.8], [6.912, 0.661, 3.011], [11.577, 0.464, 8.416], [5.703, 3.371, 1.705], [3.947, 9.42, 12.673], [12.857, 6.84, 6.374], [1.302, 6.014, 13.582], [14.272, 2.418, 6.848], [12.195, 10.244, 13.299], [14.292, 10.511, 4.183], [14.184, 10.261, 9.659], [9.663, 3.754, 13.181], [2.203, 2.512, 10.606], [2.421, 8.829, 1.314], [10.982, 6.581, 3.728], [14.607, 7.506, 7.778], [4.441, 11.306, 9.7], [4.775, 14.55, 11.092], [13.876, 2.721, 14.537], [3.27, 7.885, 3.36], [8.261, 10.593, 13.187], [14.664, 6.124, 9.76], [5.011, 14.734, 0.089], [13.528, 3.724, 12.461], [3.617, 5.745, 11.179], [5.396, 8.033, 13.879], [12.587, 2.224, 10.867], [2.993, 1.565, 6.58], [7.793, 4.767, 5.61], [5.539, 2.864, 9.154], [14.539, 0.053, 6.831], [8.892, 6.391, 2.602], [5.523, 4.533, 5.232], [13.136, 13.25, 0.08], [0.666, 5.963, 1.075], [1.571, 7.71, 4.924], [5.606, 3.112, 12.869], [9.958, 9.455, 10.376], [10.697, 0.587, 2.894], [5.246, 10.51, 4.509], [2.292, 2.61, 0.085], [7.588, 10.27, 7.301]], "Te": [[11.842, 6.123, 0.029], [8.306, 5.053, 11.391], [11.917, 3.616, 1.077], [3.315, 14.188, 13.135], [0.795, 8.358, 12.895], [14.662, 11.315, 0.49], [2.603, 12.657, 8.598], [13.057, 8.253, 11.873], [1.819, 12.614, 1.885], [14.532, 10.842, 6.845], [5.27, 1.954, 5.578], [10.919, 7.858, 8.565], [11.744, 9.628, 6.616], [0.33, 5.519, 4.195], [12.609, 2.627, 4.956], [13.286, 12.492, 10.223], [11.045, 0.335, 5.649], [6.469, 9.704, 2.441], [12.538, 7.835, 2.124], [8.089, 14.861, 13.886], [10.12, 9.644, 14.671], [7.281, 7.587, 4.117]]}}, "run_times": ["melt and quench on a learned NEP in LAMMPS, and an anneal on PET-MAD-S 1.6, 6 runs (100 atoms): 924 to 1,120 s each on 4 vCPUs (AMD EPYC).", "r²SCAN+rVV10 relaxation in VASP, 6 runs (100 atoms): 1,158 to 1,970 s each on 16 vCPUs (AMD EPYC, Intel Xeon).", "r²SCAN response to a field in VASP, 2 runs (100 atoms): 1,571 to 3,155 s each on 16 vCPUs (AMD EPYC, Intel Xeon).", "r²SCAN+rVV10 force constants in VASP, 2 runs (100 atoms): 659 to 856 s each on 16 vCPUs (AMD EPYC, Intel Xeon).", "r²SCAN+rVV10 elastic constants in VASP, 6 runs (100 atoms): 846 to 2,151 s each on 16 vCPUs (AMD EPYC, Intel Xeon).", "HSE06 levels in VASP, 4 runs (100 atoms): 193 to 366 s each on 16 vCPUs (AMD EPYC, Intel Xeon).", "r²SCAN optical spectrum in VASP, 4 runs (100 atoms): 591 to 999 s each on 16 vCPUs (AMD EPYC, Intel Xeon).", "r²SCAN response to a field in VASP, with no result, 2 runs: 9,592 to 11,521 s each on 16 vCPUs (AMD EPYC)."]}